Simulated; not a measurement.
{"material": "amorphous Al₀.₅Si₀.₅O₁.₂₇N₀.₃₂ on 4H-SiC", "family": "amorphous insulators on GaN and silicon carbide", "design": {"channel": "4H-SiC", "host": "Al", "guest": "Si", "share": 0.5, "nitrogen": 0.2}, "what": "band alignment of amorphous Al₀.₅Si₀.₅O₁.₂₇N₀.₃₂ on 4H-SiC(0001)", "method": "The line-up is the mean of 10 stacks in r²SCAN, and the insulator's edges are the median of 6 vibrating cells in dielectric-dependent PBE0. All were quenched with the learned potential PET-MAD. The channel's edges are HSE06's, with spin–orbit coupling. The code is our DFT code, but for the channel's lattice and spin–orbit shift and the permittivity, which are VASP's. The interfaces are abrupt, with no interlayer. A stack has a gap if r²SCAN gives it over 0.3 eV at its one k-point. The others are averaged in, and the barriers are unsound if they are the majority. The optical permittivity is from r²SCAN in VASP.", "check_against_measurements": {"summary": "Barriers for holes were compared with 18 photoemission values from three groups, mostly of simple oxides on GaN. A change of insulator within one group's values was 0.63 eV off, against 1.03 eV for predicting no change, but among the metal oxides alone it was hardly better than predicting no change. Barriers for electrons failed the same check (1.6 eV off, no better than no change), and oxynitrides, the interface's own dipole and the other properties are unchecked.", "properties": {"barrier for holes": {"bar": "missed, with an error in a change of 0.63 eV, where 0.5 was allowed and predicting no change gives 1.03", "least_change_taken_as_resolved": "0.65 eV"}}, "failed": {"barrier for electrons": "an error in a change of 1.63 eV, against a bar of 0.50 and 1.60 for predicting no change"}}, "known_limit": "Against 12 measured cases on GaN and SiC, ten of this method's conduction edges were within about 0.8 eV, as often high as low. MgO's was about 3 eV too low, and that of an oxide of Al and Ti 1.5 eV too high. So a change in the barrier for electrons between insulators was no better than predicting none.", "caveats": ["By our own rule, a cell is partly crystallised if its cations' strongest Bragg peak is over half a perfect crystal's. Glassy ones have 0.15 to 0.4 of it, and some lie between.", "The hybrid's gaps of these glasses can miss those of real films by about 2 eV either way. Silica's is 9.9 eV against a measured 8.9 (Afanas'ev and Stesmans, 2000), and MgO's barriers on GaN are 2.3 eV for holes and 0.1 for electrons, against a measured 1.2 and 2.8 (Supardan and colleagues, 2019)."], "against_photoemission": "This very pair wasn't compared. In the check's Al₂O₃ on 4H-SiC, the insulator's conduction edge over the channel's valence edge is 0.82 eV below one group's measured value, and the barrier for holes is 0.71 eV above one group's measured value. In the check's Al₂Hf₂O₇ on 4H-SiC, the insulator's conduction edge over the channel's valence edge is 0.24 eV below one group's measured value, and the barrier for holes is 1.01 eV above one group's measured value. In the check's SiO₂ on 4H-SiC, the insulator's conduction edge over the channel's valence edge is 0.13 eV above one group's measured value, and the barrier for holes is 0.88 eV above one group's measured value. Nitrogen moves the valence edge, and this design may miss by another amount.", "percent_of_stacks_with_a_gap": 100.0, "channel_gap_ev": 3.137, "values": {"electron_barrier_ev": 1.695, "hole_barrier_ev": 2.06, "insulator_gap_ev": 6.892, "density_g_cm3": 2.522, "optical_permittivity": 2.599}, "standard_errors_of_sampling": {"electron_barrier_ev": 0.162, "hole_barrier_ev": 0.173, "insulator_gap_ev": 0.218, "density_g_cm3": 0.021, "optical_permittivity": 0.027}, "partly_crystallised_but_counted_with_the_rest": {"stacks": "0 of 10", "cells_of_the_glass": "0 of 6"}, "definitions": "The barrier for holes is the channel's valence edge less the insulator's, and that for electrons is the insulator's conduction edge less the channel's. By our own rule, the glass's valence edge passes over one filled level for every 20 anions, which in oxides usually puts it 0.2 to 0.7 eV under the highest, and with nitrogen can put it further. Its conduction edge passes over up to as many empty levels that are spread over fewer than ten atoms.", "run_times": ["r²SCAN and HSE06 on the channel's crystal in our DFT code (8 atoms): 8 s on 16 vCPUs (Intel Xeon).", "melt, quench and vibrations of the glass with PET-MAD, 6 runs (124 atoms): 2,225 to 3,241 s each on 4 vCPUs (AMD EPYC).", "r²SCAN relaxation of the glass in our DFT code, 6 runs (124 atoms): 115 to 308 s each on 16 vCPUs (AMD EPYC, Intel Xeon).", "levels of the glass in our DFT code, once with HSE06 and twice with dielectric-dependent PBE0, 6 runs (124 atoms): 202 to 381 s each on 16 vCPUs (AMD EPYC, Intel Xeon).", "melt and quench of the insulator on the channel with PET-MAD, 10 runs (293 atoms): 526 to 2,030 s each on 16 vCPUs (AMD EPYC, Intel Xeon).", "r²SCAN relaxation of the stack in our DFT code, 10 runs (389 atoms): 219 to 579 s each on 16 vCPUs (Intel Xeon)."]}